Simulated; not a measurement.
{"formula": "YZnGa2", "space_group": "Cmcm", "property": "orbital make-up of the electronic states", "method": {"name": "r²SCAN, with Löwdin's projections of the states", "program": "our DFT code", "known_error": "In our tests on 61 crystals, our DFT code and VASP agreed within 0.05 eV on a centre and 1 point on a share nine times in ten, but another choice of orbitals often changes a share by 10 to 60% of itself, and typically moves a centre by 0.1 eV, or by 0.3 for an early metal's d and 0.7 for a metal's p."}, "notes": ["Our DFT code projects the states on free atoms' orbitals, made orthogonal by Löwdin's method, and our own script averages over energy, so counts and shares are approximate.", "A shell's centre is the mean energy of the middle 80% of its filled states, over all its element's atoms, and its marks are the means around their 10% and 90% points. Its count includes its share of the bonds, so a formally empty shell has one too.", "In our tests against measurement (in arXiv:1505.05245 and arXiv:2007.11150), r²SCAN put the d states of Zn and Cd 1.6 to 3.2 eV too high.", "Energies are from the Fermi level, and states are counted down to −17 eV. A shell may have gaps between its marks, so its centre is a mean and needn't be a level. Weight in a distant band can pull a mark far out, and the centre too.", "Densities of states are of both spins, and are converged to about 5%, except beside narrow peaks and in dips. Those at the Fermi level are averaged over about 0.1 eV, so beside a steep edge they take in its tail.", "The rest of the states lies in shells that aren't named, such as most elements' outer s, or in no orbital, as between the atoms. Most metals' empty p shells aren't projected on, so their neighbours' counts and shares take in part of that weight.", "The d shell of Y is wide enough to take in part of the neighbours' states, so its weight in the filled states and at the Fermi level can be too high."], "structure": {"cell": {"a": 4.271, "b": 10.578, "c": 6.64}, "sites": [["Y", "4c", 0, 0.0871, 0.25], ["Zn", "4c", 0, 0.799, 0.25], ["Ga", "8f", 0, 0.3826, 0.0556]], "relaxed_in": "r²SCAN", "starting_structure": "a calculated one from the Alexandria database"}, "values": {"filled_shells": {"Y 4d": {"electrons_per_atom": 2.3, "centre_eV": -2.52, "lower_mark_eV": -7.2, "upper_mark_eV": -0.4}, "Zn 3d": {"electrons_per_atom": 9.9, "centre_eV": -7.8, "lower_mark_eV": -8.0, "upper_mark_eV": -7.5}, "Ga 4s": {"electrons_per_atom": 1.2, "centre_eV": -6.77, "lower_mark_eV": -9.6, "upper_mark_eV": -2.3}, "Ga 4p": {"electrons_per_atom": 2.5, "centre_eV": -3.25, "lower_mark_eV": -7.6, "upper_mark_eV": -0.8}}, "states_at_the_fermi_level_per_eV_per_atom": 0.35, "mean_states_per_eV_per_atom_in_ranges_from_the_fermi_level": {"−1.5 to 0 eV": 0.36, "−0.3 to 0 eV": 0.35, "0 to 0.3 eV": 0.36, "0 to 1.5 eV": 0.37}, "shares_at_the_fermi_level_percent": {"Y 4d": 44, "Ga 4p": 38, "Ga 4s": 9, "Zn 3d": 1, "the rest": 8}, "states_at_the_fermi_level_per_eV_per_atom_of_its_element": {"Y 4d": 0.62, "Zn 3d": 0.016, "Ga 4s": 0.061, "Ga 4p": 0.26}}, "ground_state": {"method": "r²SCAN", "program": "our DFT code", "energy_above_hull_meV_per_atom": 97, "magnetic_order": "none"}, "notes_on_the_results": {"notes": ["Within 1.5 eV of the Fermi level the density of states, per eV and atom and averaged over about 0.1 eV, is highest (0.55) at the upper end of that range. Within 1.5 eV of the Fermi level it is lowest (0.23) at +0.65 eV."]}, "run_times": {"this_property": ["Our DFT code, r²SCAN single point with density of states (8 atoms, 486 k-points, 2,890-point k-mesh for the density of states): 38 s on 16 vCPUs (Intel Xeon)."]}}